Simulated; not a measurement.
{"formula": "YAgIn2", "space_group": "I4/mmm", "property": "Bader charges", "method": {"name": "r²SCAN, with Bader's analysis of the density", "program": "our DFT code", "known_error": "In our tests on over 100 crystals, our DFT code's and VASP's mean charges of an element differed by 0.01 e in the median, and by about 0.3 e at most, in perchlorates, where our DFT code's match a calculation with all the electrons."}, "notes": ["Sites are numbered by element in the order of the structure's list, and are given only where an element's atoms differ by 0.05 e or more.", "A Bader charge is not an oxidation state: in a salt it's usually smaller, and in an alloy it also counts how the atoms share the space.", "Our own script averages the atoms' charges, and gives any maximum of the density on a bond between two like atoms of a non-metal or metalloid to those atoms.", "Electrons between the atoms, as in an electride, count as an atom's unless the density has a maximum there."], "structure": {"cell": {"a": 4.686, "c": 16.754}, "sites": [["Y", "4e", 0, 0, 0.1297], ["Ag", "4d", 0, 0.5, 0.25], ["In", "4c", 0, 0.5, 0], ["In", "4e", 0, 0, 0.3541]], "relaxed_in": "r²SCAN", "starting_structure": "a calculated one from the Alexandria database"}, "values": {"mean_charges_e": {"Y": 1.55, "Ag": -0.74, "In": -0.41}, "charges_of_unlike_sites_e": {"In1": -0.52, "In2": -0.29}, "mean_basin_volumes_Å3": {"Y": 16.6, "Ag": 22.7, "In": 26.4}}, "ground_state": {"method": "r²SCAN", "program": "our DFT code", "energy_above_hull_meV_per_atom": 2, "magnetic_order": "none"}, "run_times": {"this_property": ["Our DFT code, r²SCAN single point with Bader charges (8 atoms, 512 k-points): 22 s on 4 vCPUs (AMD EPYC)."]}}